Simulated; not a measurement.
{"formula": "Ti2Pd2InSb", "space_group": "I-42d", "property": "lattice thermal conductivity", "of": {"temperature_K": 300}, "method": {"name": "the phonons' Boltzmann equation with three-phonon, four-phonon and isotope scattering, and wave-like tunnelling between branches, on forces from r²SCAN", "program": "The DFT code, phono3py 4.13 and FourPhonon 1.3, with our own scripts for the force constants", "known_error": "In our test of r²SCAN near 300 K on 44 crystals that are bonded in three dimensions, it lay typically 13% above single crystals' measured values and 50% above polycrystals', and one in ten was off by a factor of 2."}, "notes": ["The conductivity is a mean over directions, for the perfect lattice as it is at 0 K, whether or not that survives to this temperature.", "The force constants were fitted to the forces in 118 randomly displaced supercells, with Born charges found by perturbation theory with r²SCAN.", "The strongest bonds set the cubic forces' share, which says little of a loosely held atom.", "The carriers' medians are weighted by the heat that each mode carries, and that of the free path needn't be the product of the other two. These medians follow whichever modes still carry the heat, so more scattering can raise them.", "Branches are counted from the lowest at each wavevector.", "The phonons' mesh has 810 wavevectors, and a listed mode's share of the heat is that of all its equivalent wavevectors together. The modes nearest Γ also stand for the longer waves that the mesh misses, so their shares, and those of the lowest frequencies, depend on the mesh.", "Tunnelling between branches is in the conductivity, and is left out of the shares of the heat and of the medians.", "The crystal is taken as perfectly ordered, and any mixing of its elements on one kind of site, as in a solid solution, would usually lower the conductivity, and greatly if their masses differ widely.", "Wavevectors q are in the reciprocal axes of the conventional cell.", "The values leave out spin–orbit coupling.", "The remaining notes are on the crystal's structure and ground state.", "In an intermetallic compound, boride, carbide or silicide of a transition metal, the gap in r²SCAN can be too wide as well as too narrow."], "values": {"conductivity_W_per_m_K": 12, "conductivity_by_axis_W_per_m_K": {"a": 12, "b": 12, "c": 12}, "isotopically_pure_conductivity_W_per_m_K": 12, "conductivity_in_100_nm_grains_W_per_m_K": 5.5, "conductivity_by_axis_within_one_100_nm_grain_W_per_m_K": {"a": 5.7, "b": 5.7, "c": 5.2}, "frequency_below_which_heat_is_carried_in_100_nm_grains_cm-1": {"50%": 66, "90%": 121}, "percent_of_heat_by_the_lowest_three_branches_in_100_nm_grains": 67, "lattice_thermal_diffusivity_mm2_per_s": 5.9, "isochoric_heat_capacity_MJ_per_m3_K": 1.99, "heat_carriers": {"median_free_path_nm": 100, "median_speed_km_per_s": 2.6, "median_lifetime_ps": 33, "percent_of_heat_capacity_that_carries_half_the_heat": 0.79}, "frequency_below_which_heat_is_carried_cm-1": {"50%": 51, "90%": 106}, "percent_of_heat_by_frequency_cm-1": {"0 to 20": 13, "20 to 40": 20, "40 to 60": 27, "60 to 80": 20, "80 to 100": 8, "100 to 120": 7, "120 to 140": 1, "over 140": 4}, "percent_of_heat_by_branch": {"1": 24, "2": 26, "3": 31, "4": 2, "5": 1, "6": 1, "7 to 36": 14}, "modes_that_carry_the_most_heat": [{"branch": 3, "at": "q = (1/9, 0, 1/5)", "equivalent_wavevectors": 8, "frequency_cm-1": 40, "speed_km_per_s": 4.8, "lifetime_ps": 78, "percent_of_heat": 4.3}, {"branch": 3, "at": "q = (1/9, 0, 0)", "equivalent_wavevectors": 4, "frequency_cm-1": 29, "speed_km_per_s": 4.8, "lifetime_ps": 120, "percent_of_heat": 4.1}, {"branch": 2, "at": "q = (1/9, 0, 0)", "equivalent_wavevectors": 4, "frequency_cm-1": 16, "speed_km_per_s": 2.7, "lifetime_ps": 350, "percent_of_heat": 3.6}, {"branch": 1, "at": "q = (1/9, 0, 0)", "equivalent_wavevectors": 4, "frequency_cm-1": 16, "speed_km_per_s": 2.7, "lifetime_ps": 350, "percent_of_heat": 3.6}, {"branch": 3, "at": "q = (1/9, 1/9, 1/5)", "equivalent_wavevectors": 8, "frequency_cm-1": 51, "speed_km_per_s": 4.8, "lifetime_ps": 73, "percent_of_heat": 3.5}, {"branch": 2, "at": "q = (1/9, 0, 1/5)", "equivalent_wavevectors": 8, "frequency_cm-1": 22, "speed_km_per_s": 2.6, "lifetime_ps": 160, "percent_of_heat": 2.6}, {"branch": 3, "at": "q = (0, 0, 1/5)", "equivalent_wavevectors": 2, "frequency_cm-1": 26, "speed_km_per_s": 4.7, "lifetime_ps": 160, "percent_of_heat": 2.2}, {"branch": 3, "at": "q = (1/9, 1/9, 0)", "equivalent_wavevectors": 4, "frequency_cm-1": 42, "speed_km_per_s": 4.8, "lifetime_ps": 77, "percent_of_heat": 2.2}], "heat_capacity_weighted_anharmonic_linewidth_percent_of_frequency": 0.66, "cubic_forces_at_classical_thermal_displacements_percent_of_harmonic": 16, "four_phonon_percent_of_heat_carrying_phonons_scattering": 5, "tunnelling_percent_of_conductivity": 2}, "structure": {"cell": {"a": 6.166, "c": 12.382}, "sites": [["Ti", "8c", 0, 0, 0.2454], ["Pd", "8d", 0.256, 0.25, 0.125], ["In", "4a", 0, 0, 0], ["Sb", "4b", 0, 0, 0.5]], "relaxed_in": "r²SCAN", "starting_structure": "a calculated one from the Open Quantum Materials Database"}, "ground_state": {"method": "r²SCAN", "program": "dft", "energy_above_hull_meV_per_atom": 7, "magnetic_order": "none"}, "notes_on_the_results": {"notes": ["The conductivity would be 6% higher without four-phonon scattering, and 1% lower in the relaxation-time approximation.", "Our own correction for the longest sound waves, which phono3py's mesh samples poorly, gives 13% of the conductivity.", "The grains' walls are taken to scatter every phonon. The conductivity in grains includes 0.26 W/(m K) of tunnelling, which was calculated again with the walls' scattering added to the modes' widths. The values by axis within one grain include tunnelling.", "By the fitted force constants, the lowest optical mode at Γ is 92 cm⁻¹, moving the atoms mostly perpendicular to c, with 42% of its kinetic energy on Pd, 32% on In and 24% on Sb; and the lowest mode of the waves that double the cell, at the zone-boundary point q = (0, 0, 1), is 64 cm⁻¹, moving the atoms mostly perpendicular to c, with 41% of its kinetic energy on Pd, 26% on Sb, 23% on In and 10% on Ti. A mode can be low because its atoms are heavy, so these shares needn't show which atom is held most loosely.", "A separate calculation of its harmonic spectrum, by frozen waves, found no imaginary mode at its own wavevectors."]}, "run_times": {"this_property": ["Drawing of randomly displaced supercells: 1 s on 4 vCPUs (AMD EPYC).", "r²SCAN single point, 112 runs: from 14 s (36 atoms, 12 k-points) to 97 s (60 atoms, 12 k-points) on 16 vCPUs (Intel Xeon), summing to 63 min.", "r²SCAN single point, 10 runs (36 atoms, 9 k-points): 48 to 54 s each on 4 vCPUs (Intel Xeon), summing to 8.7 min.", "r²SCAN DFPT permittivity and Born charges with their ground state (12 atoms, 144 k-points, further k-points of its own for the field's response): 97 s on 16 vCPUs (Intel Xeon).", "phono3py and FourPhonon, phonon Boltzmann transport with three-phonon scattering and randomly sampled four-phonon processes, after a fit of force constants to given forces (12 atoms, 810 three-phonon q-points): 3.5 min on 16 vCPUs (Intel Xeon).", "Together these used 19 vCPU-hours."]}}